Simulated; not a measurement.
{"material": "amorphous Hf₀.₆Ti₀.₄O₂ on Si", "family": "amorphous insulators on silicon, germanium and other cubic channels", "design": {"channel": "Si", "host": "Hf", "guest": "Ti", "share": 0.4, "nitrogen": 0}, "what": "one periodic stack of amorphous Hf₀.₆Ti₀.₄O₂ and Si(001), with two interfaces", "formula": "Hf22Ti15O90Si88", "method": "A stack is periodic, with two abrupt interfaces on Si(001), and has no native oxide, interlayer, hydrogen or fixed charge. The insulator has just enough extra anions to take the electrons of the faces' cut bonds. The insulator was melted and quenched between the faces by the learned potential PET-MAD, with every mass set to 25 u, under restraints that keep the channel whole, its back bonds free of anions, the anions apart and the film unpolarised. Then r²SCAN relaxed it for up to about eight steps at one k-point, with the channel's inner planes held, and lined up the two sides by the potentials at their atoms. The insulator's edges are medians over 6 cells of the glass alone, which PET-MAD quenched and r²SCAN relaxed. They are from PBE0 with 1/ε∞ of exact exchange, in one snapshot of PET-MAD's zero-point and 300 K vibrations. The channel's edges are HSE06's at r²SCAN's lattice, with the valence edge raised as spin–orbit coupling raises r²SCAN's. The code is our DFT code, but for the channel's lattice and spin–orbit shift and the glass's ε∞, which are VASP's.", "check_against_measurements": {"summary": "This method failed its check, against internal photoemission from one group on 12 channels and photoemission from seven groups on silicon. Between channels, a change in the insulator's conduction edge over the channel's valence edge was 0.68 eV off (root mean square), where 0.5 was allowed and predicting no change gives 0.70. A change of insulator was 0.69 eV off for electrons, against 0.64, and 0.87 for holes, against 0.92. Without silica, both were about twice as far off as predicting no change. Against internal photoemission, the conduction edges of insulators other than silica lay 0.5 eV too low on silicon, on average, and 0.5 eV too high on germanium. Barriers for holes were 0.7 eV too high on average, and Al₂O₃'s and HfO₂'s on silicon 0.9 to 2.3 eV too high. Nine of the alloy channels weren't compared, SiGe among them. The channel's gap, which the barrier for electrons subtracts, is unchecked, as are the density, the permittivity and the bonds.", "properties": {}}, "caveats": ["The potential feels no long-range field, and it sets where the ions near the interface end up, and so the interface's dipole. Melting eight pairs again in r²SCAN moved their mean barriers by up to 0.7 eV, and the standard errors leave that out.", "A stack has a gap if r²SCAN gives it over 0.3 eV at its one k-point. The others are averaged in, and the mean is unsound if they are the majority.", "By our own rule, a cell is partly crystallised if its cations' strongest Bragg peak is over half a perfect crystal's. Glassy ones have 0.15 to 0.4 of it, and some lie between.", "The hybrid's gaps of these glasses can miss those of real films by about 2 eV either way. Silica's is 9.9 eV against a measured 8.9 (Afanas'ev and Stesmans, 2000)."], "against_photoemission": "This very pair wasn't compared. In the check's HfO₂ on Si, the insulator's conduction edge over the channel's valence edge is 0.65 eV below the median of 3 series of measurements (whose values span 0.1 eV), and the barrier for holes is 1.12 eV above the median of 6 series of measurements (whose values span 0.6 eV). In the check's Hf₀.₇Si₀.₃O₂ on Si, the insulator's conduction edge over the channel's valence edge is 0.37 eV below the median of 2 series of measurements (whose values span 0.5 eV), and the barrier for holes is 1.20 eV above the median of 2 series of measurements (whose values span 0.6 eV). In the check's Hf₀.₉Si₀.₁O₂ on Si, the insulator's conduction edge over the channel's valence edge is 0.25 eV below one group's measured value, and the barrier for holes is 0.63 eV above one group's measured value. This design may miss by another amount.", "this_stack": {"electron_barrier_ev": 0.574, "hole_barrier_ev": 3.641, "r2scan_gap_at_one_k_point_ev": 0.559}, "mean_of_all_stacks": {"electron_barrier_ev": 0.725, "hole_barrier_ev": 3.49, "percent_with_a_gap": 60.0}, "partly_crystallised": false, "strongest_bragg_peak_of_the_cations": 0.276, "mean_atom_of_the_channel_faces": {"bonds_to_insulator_anions": 2.0, "bonds_to_insulator_cations": 0.0, "bonds_along_the_face": 0.0, "share_with_under_four_bonds": 0.0}, "largest_force_left_ev_angstrom": 0.038, "quench_ps": 13.8, "structure_from_learned_potential": {"lattice_angstrom": [[10.88, 0.0, 0.0], [0.0, 10.88, 0.0], [0.0, 0.0, 30.444]], "sites_fractional": [["Si", 0.9708, 0.9627, 0.45], ["Si", 0.2593, 0.2567, 0.442], ["Si", 0.0105, 0.5317, 0.4508], ["Si", 0.2363, 0.7249, 0.4463], ["Si", 0.5105, 0.0238, 0.4443], ["Si", 0.7342, 0.2122, 0.4548], ["Si", 0.4667, 0.4645, 0.4495], ["Si", 0.7658, 0.7476, 0.4435], ["Si", 0.1115, 0.3751, 0.4058], ["Si", 0.378, 0.1292, 0.3971], ["Si", 0.1281, 0.8741, 0.4049], ["Si", 0.3738, 0.6134, 0.4023], ["Si", 0.6287, 0.3669, 0.4092], ["Si", 0.8726, 0.1154, 0.4055], ["Si", 0.6175, 0.8669, 0.4049], ["Si", 0.878, 0.6204, 0.3978], ["Si", 0.9942, 0.2459, 0.3599], ["Si", 0.2483, 0.9985, 0.3578], ["Si", 0.0038, 0.7521, 0.3569], ["Si", 0.2426, 0.4938, 0.3582], ["Si", 0.5067, 0.2559, 0.357], ["Si", 0.7455, 0.9945, 0.3591], ["Si", 0.4962, 0.7451, 0.3585], ["Si", 0.7454, 0.4933, 0.3591], ["Si", 0.125, 0.125, 0.3127], ["Si", 0.375, 0.375, 0.3127], ["Si", 0.125, 0.625, 0.3127], ["Si", 0.375, 0.875, 0.3127], ["Si", 0.625, 0.125, 0.3127], ["Si", 0.875, 0.375, 0.3127], ["Si", 0.625, 0.625, 0.3127], ["Si", 0.875, 0.875, 0.3127], ["Si", 0.0, 0.0, 0.268], ["Si", 0.25, 0.25, 0.268], ["Si", 0.0, 0.5, 0.268], ["Si", 0.25, 0.75, 0.268], ["Si", 0.5, 0.0, 0.268], ["Si", 0.75, 0.25, 0.268], ["Si", 0.5, 0.5, 0.268], ["Si", 0.75, 0.75, 0.268], ["Si", 0.125, 0.375, 0.2234], ["Si", 0.375, 0.125, 0.2234], ["Si", 0.125, 0.875, 0.2234], ["Si", 0.375, 0.625, 0.2234], ["Si", 0.625, 0.375, 0.2234], ["Si", 0.875, 0.125, 0.2234], ["Si", 0.625, 0.875, 0.2234], ["Si", 0.875, 0.625, 0.2234], ["Si", 0.0, 0.25, 0.1787], ["Si", 0.25, 0.0, 0.1787], ["Si", 0.0, 0.75, 0.1787], ["Si", 0.25, 0.5, 0.1787], ["Si", 0.5, 0.25, 0.1787], ["Si", 0.75, 0.0, 0.1787], ["Si", 0.5, 0.75, 0.1787], ["Si", 0.75, 0.5, 0.1787], ["Si", 0.125, 0.125, 0.134], ["Si", 0.375, 0.375, 0.134], ["Si", 0.125, 0.625, 0.134], ["Si", 0.375, 0.875, 0.134], ["Si", 0.625, 0.125, 0.134], ["Si", 0.875, 0.375, 0.134], ["Si", 0.625, 0.625, 0.134], ["Si", 0.875, 0.875, 0.134], ["Si", 0.9965, 0.0055, 0.0878], ["Si", 0.2402, 0.2596, 0.0925], ["Si", 0.9971, 0.5022, 0.0878], ["Si", 0.2487, 0.7532, 0.087], ["Si", 0.4981, 0.001, 0.0892], ["Si", 0.7515, 0.2502, 0.0866], ["Si", 0.498, 0.5054, 0.0884], ["Si", 0.7448, 0.7523, 0.0906], ["Si", 0.1191, 0.3729, 0.0429], ["Si", 0.3693, 0.1391, 0.052], ["Si", 0.1258, 0.8851, 0.043], ["Si", 0.3747, 0.6299, 0.0409], ["Si", 0.6276, 0.383, 0.0441], ["Si", 0.873, 0.1258, 0.0381], ["Si", 0.6191, 0.8701, 0.0442], ["Si", 0.8696, 0.6324, 0.0456], ["Si", 0.0258, 0.2286, 0.9926], ["Si", 0.2424, 0.0355, 0.0033], ["Si", 0.9722, 0.7803, 0.0029], ["Si", 0.268, 0.4772, 0.0012], ["Si", 0.4744, 0.2767, 0.0061], ["Si", 0.7575, 0.9723, 0.9984], ["Si", 0.5216, 0.7305, 0.9928], ["Si", 0.7317, 0.527, 0.9986], ["Hf", 0.3459, 0.1367, 0.846], ["Hf", 0.4444, 0.8674, 0.788], ["O", 0.4072, 0.0678, 0.6553], ["O", 0.8698, 0.3475, 0.7359], ["O", 0.4224, 0.9814, 0.7333], ["O", 0.0268, 0.7411, 0.5462], ["O", 0.9507, 0.8727, 0.717], ["O", 0.3154, 0.284, 0.5579], ["O", 0.1489, 0.9982, 0.734], ["O", 0.2977, 0.765, 0.4932], ["Hf", 0.9918, 0.7287, 0.6549], ["Ti", 0.5037, 0.0447, 0.9457], ["O", 0.8115, 0.8169, 0.5494], ["Ti", 0.8968, 0.4091, 0.9129], ["O", 0.1774, 0.1066, 0.6652], ["O", 0.841, 0.8053, 0.8034], ["Ti", 0.2539, 0.381, 0.7607], ["O", 0.4847, 0.7813, 0.943], ["O", 0.2843, 0.7713, 0.7635], ["O", 0.5995, 0.9721, 0.6185], ["O", 0.7988, 0.2377, 0.5018], ["Hf", 0.3, 0.1115, 0.7212], ["O", 0.1358, 0.1275, 0.9822], ["O", 0.7723, 0.7047, 0.8744], ["O", 0.3367, 0.8308, 0.6619], ["O", 0.0707, 0.91, 0.6364], ["O", 0.8982, 0.1094, 0.6883], ["Ti", 0.2546, 0.1411, 0.5396], ["O", 0.5281, 0.7742, 0.8443], ["O", 0.2661, 0.8336, 0.5736], ["O", 0.1429, 0.0576, 0.5719], ["Hf", 0.5083, 0.9038, 0.6781], ["O", 0.3277, 0.8809, 0.8417], ["O", 0.6232, 0.4715, 0.7461], ["O", 0.5716, 0.4724, 0.8436], ["O", 0.6688, 0.9995, 0.9567], ["O", 0.9998, 0.5334, 0.888], ["Hf", 0.7752, 0.0253, 0.6455], ["O", 0.6942, 0.2357, 0.7937], ["O", 0.7997, 0.0498, 0.7673], ["O", 0.4856, 0.508, 0.5], ["Ti", 0.3994, 0.7654, 0.89], ["O", 0.4197, 0.9881, 0.485], ["O", 0.212, 0.5222, 0.9551], ["O", 0.5949, 0.2854, 0.5602], ["O", 0.9182, 0.3067, 0.6154], ["Ti", 0.3878, 0.8752, 0.5289], ["O", 0.2085, 0.1734, 0.4831], ["O", 0.001, 0.9882, 0.5015], ["Hf", 0.8415, 0.6199, 0.5398], ["O", 0.2838, 0.1854, 0.7826], ["O", 0.2461, 0.8056, 0.9136], ["O", 0.3498, 0.469, 0.7974], ["Ti", 0.3524, 0.4477, 0.536], ["O", 0.8691, 0.8777, 0.9842], ["O", 0.5207, 0.2033, 0.963], ["O", 0.4646, 0.0594, 0.8912], ["O", 0.8654, 0.857, 0.4533], ["Ti", 0.0439, 0.0171, 0.6871], ["Hf", 0.2578, 0.9708, 0.6218], ["Hf", 0.5224, 0.3653, 0.6993], ["O", 0.4918, 0.7541, 0.7291], ["O", 0.1238, 0.6297, 0.4566], ["Hf", 0.9963, 0.4939, 0.7505], ["O", 0.696, 0.1814, 0.6216], ["O", 0.3535, 0.3623, 0.4639], ["O", 0.862, 0.0646, 0.5823], ["Hf", 0.9645, 0.9254, 0.5605], ["O", 0.8067, 0.3694, 0.8668], ["O", 0.6635, 0.6251, 0.573], ["Ti", 0.699, 0.8224, 0.843], ["O", 0.1364, 0.6583, 0.6198], ["O", 0.3816, 0.0435, 0.5687], ["O", 0.1971, 0.0697, 0.8754], ["O", 0.6866, 0.9493, 0.6992], ["O", 0.1316, 0.7339, 0.6999], ["O", 0.9774, 0.2899, 0.9467], ["Ti", 0.7892, 0.2037, 0.7359], ["Hf", 0.7125, 0.4146, 0.8089], ["O", 0.0978, 0.3626, 0.7777], ["O", 0.3754, 0.3782, 0.9884], ["Ti", 0.6628, 0.0639, 0.8077], ["Hf", 0.5933, 0.4552, 0.5924], ["Hf", 0.138, 0.6479, 0.9167], ["O", 0.3533, 0.9957, 0.9703], ["O", 0.9518, 0.5556, 0.688], ["Hf", 0.3072, 0.6733, 0.7064], ["O", 0.7403, 0.6638, 0.486], ["O", 0.3427, 0.6075, 0.8811], ["Hf", 0.5169, 0.161, 0.6049], ["O", 0.2034, 0.5138, 0.7264], ["O", 0.0537, 0.7636, 0.8707], ["O", 0.9454, 0.5165, 0.4982], ["O", 0.0413, 0.6553, 0.7837], ["O", 0.7602, 0.7163, 0.7253], ["O", 0.0928, 0.9252, 0.8128], ["O", 0.4901, 0.0538, 0.8087], ["Ti", 0.168, 0.9097, 0.864], ["O", 0.8582, 0.5246, 0.798], ["O", 0.713, 0.9869, 0.8567], ["O", 0.3575, 0.2949, 0.7154], ["Ti", 0.1745, 0.6845, 0.5643], ["Hf", 0.8606, 0.4607, 0.6391], ["O", 0.6192, 0.1151, 0.4628], ["Hf", 0.6137, 0.6269, 0.7039], ["Ti", 0.7881, 0.8689, 0.7458], ["O", 0.6755, 0.4812, 0.6557], ["Hf", 0.6655, 0.7985, 0.5911], ["O", 0.5913, 0.7447, 0.6507], ["O", 0.2163, 0.5377, 0.5367], ["O", 0.7978, 0.4749, 0.9546], ["Ti", 0.41, 0.4631, 0.8522], ["O", 0.3679, 0.3081, 0.8663], ["O", 0.4424, 0.5415, 0.6908], ["Hf", 0.7968, 0.2471, 0.5683], ["O", 0.5282, 0.8249, 0.5474], ["O", 0.8998, 0.6167, 0.6084], ["O", 0.6366, 0.8909, 0.7836], ["O", 0.4241, 0.5122, 0.5824], ["Hf", 0.9247, 0.6632, 0.8402], ["O", 0.6253, 0.6247, 0.9832], ["O", 0.648, 0.2267, 0.7071], ["O", 0.0326, 0.7094, 0.962], ["Hf", 0.0999, 0.8194, 0.7606], ["O", 0.7801, 0.4386, 0.5705], ["O", 0.8396, 0.8543, 0.631], ["O", 0.4951, 0.3213, 0.6361]]}, "structure_after_r2scan": {"lattice_angstrom": [[10.88, 0.0, 0.0], [0.0, 10.88, 0.0], [0.0, 0.0, 30.444]], "sites_fractional": [["Si", 0.9714, 0.9623, 0.4458], ["Si", 0.2616, 0.263, 0.4402], ["Si", 0.0191, 0.5365, 0.4481], ["Si", 0.2444, 0.7261, 0.4456], ["Si", 0.5045, 0.0324, 0.4456], ["Si", 0.735, 0.2102, 0.4523], ["Si", 0.4747, 0.4653, 0.4481], ["Si", 0.7665, 0.7506, 0.4421], ["Si", 0.113, 0.378, 0.4049], ["Si", 0.3769, 0.1323, 0.3962], ["Si", 0.1325, 0.874, 0.4045], ["Si", 0.3779, 0.6128, 0.4019], ["Si", 0.6336, 0.3675, 0.4086], ["Si", 0.8714, 0.1141, 0.4035], ["Si", 0.6123, 0.8696, 0.4072], ["Si", 0.8805, 0.6246, 0.3971], ["Si", 0.9949, 0.2467, 0.3591], ["Si", 0.2491, 0.9992, 0.357], ["Si", 0.0065, 0.7539, 0.3562], ["Si", 0.2449, 0.4949, 0.3576], ["Si", 0.5086, 0.2573, 0.3566], ["Si", 0.7422, 0.993, 0.3588], ["Si", 0.4973, 0.7468, 0.3583], ["Si", 0.7486, 0.4953, 0.3585], ["Si", 0.125, 0.125, 0.3127], ["Si", 0.375, 0.375, 0.3127], ["Si", 0.125, 0.625, 0.3127], ["Si", 0.375, 0.875, 0.3127], ["Si", 0.625, 0.125, 0.3127], ["Si", 0.875, 0.375, 0.3127], ["Si", 0.625, 0.625, 0.3127], ["Si", 0.875, 0.875, 0.3127], ["Si", 0.0, 0.0, 0.268], ["Si", 0.25, 0.25, 0.268], ["Si", 0.0, 0.5, 0.268], ["Si", 0.25, 0.75, 0.268], ["Si", 0.5, 0.0, 0.268], ["Si", 0.75, 0.25, 0.268], ["Si", 0.5, 0.5, 0.268], ["Si", 0.75, 0.75, 0.268], ["Si", 0.125, 0.375, 0.2234], ["Si", 0.375, 0.125, 0.2234], ["Si", 0.125, 0.875, 0.2234], ["Si", 0.375, 0.625, 0.2234], ["Si", 0.625, 0.375, 0.2234], ["Si", 0.875, 0.125, 0.2234], ["Si", 0.625, 0.875, 0.2234], ["Si", 0.875, 0.625, 0.2234], ["Si", 0.0, 0.25, 0.1787], ["Si", 0.25, 0.0, 0.1787], ["Si", 0.0, 0.75, 0.1787], ["Si", 0.25, 0.5, 0.1787], ["Si", 0.5, 0.25, 0.1787], ["Si", 0.75, 0.0, 0.1787], ["Si", 0.5, 0.75, 0.1787], ["Si", 0.75, 0.5, 0.1787], ["Si", 0.125, 0.125, 0.134], ["Si", 0.375, 0.375, 0.134], ["Si", 0.125, 0.625, 0.134], ["Si", 0.375, 0.875, 0.134], ["Si", 0.625, 0.125, 0.134], ["Si", 0.875, 0.375, 0.134], ["Si", 0.625, 0.625, 0.134], ["Si", 0.875, 0.875, 0.134], ["Si", 0.9981, 0.0051, 0.0881], ["Si", 0.2425, 0.2578, 0.0923], ["Si", 0.9994, 0.5001, 0.088], ["Si", 0.2511, 0.7515, 0.0872], ["Si", 0.4992, 0.9996, 0.0897], ["Si", 0.7531, 0.2497, 0.0868], ["Si", 0.5013, 0.503, 0.0879], ["Si", 0.7474, 0.7491, 0.0908], ["Si", 0.124, 0.3744, 0.0425], ["Si", 0.3723, 0.137, 0.052], ["Si", 0.1295, 0.8853, 0.0438], ["Si", 0.3793, 0.6302, 0.0405], ["Si", 0.6303, 0.3789, 0.0427], ["Si", 0.8762, 0.1274, 0.0385], ["Si", 0.6223, 0.8702, 0.0452], ["Si", 0.8732, 0.6294, 0.0455], ["Si", 0.0313, 0.2285, 0.9939], ["Si", 0.2454, 0.0343, 0.0037], ["Si", 0.9745, 0.7821, 0.0052], ["Si", 0.2755, 0.4765, 0.0011], ["Si", 0.4761, 0.2714, 0.0052], ["Si", 0.7613, 0.9732, 0.0005], ["Si", 0.53, 0.7303, 0.9939], ["Si", 0.7366, 0.5247, 0.9984], ["Hf", 0.3753, 0.1262, 0.8438], ["Hf", 0.4745, 0.8566, 0.7854], ["O", 0.4365, 0.0603, 0.6538], ["O", 0.9, 0.3359, 0.7358], ["O", 0.4544, 0.9746, 0.7316], ["O", 0.0839, 0.7622, 0.5458], ["O", 0.9806, 0.867, 0.7144], ["O", 0.3593, 0.253, 0.5543], ["O", 0.183, 0.9858, 0.7287], ["O", 0.318, 0.7664, 0.4911], ["Hf", 0.0223, 0.7188, 0.6488], ["Ti", 0.5073, 0.032, 0.9466], ["O", 0.8436, 0.799, 0.5468], ["Ti", 0.9062, 0.4077, 0.9129], ["O", 0.2071, 0.0998, 0.661], ["O", 0.8693, 0.7952, 0.7994], ["Ti", 0.2839, 0.3762, 0.7575], ["O", 0.4998, 0.7874, 0.9438], ["O", 0.3138, 0.7625, 0.759], ["O", 0.6274, 0.963, 0.6156], ["O", 0.8083, 0.2346, 0.4981], ["Hf", 0.3316, 0.1023, 0.7184], ["O", 0.1394, 0.1265, 0.9822], ["O", 0.7982, 0.6927, 0.8697], ["O", 0.3672, 0.823, 0.6608], ["O", 0.1049, 0.8999, 0.635], ["O", 0.9273, 0.1019, 0.6843], ["Ti", 0.2907, 0.1162, 0.5301], ["O", 0.5587, 0.7711, 0.8418], ["O", 0.3239, 0.8069, 0.5758], ["O", 0.1801, 0.025, 0.5634], ["Hf", 0.541, 0.8981, 0.676], ["O", 0.353, 0.8633, 0.838], ["O", 0.655, 0.4638, 0.7421], ["O", 0.6041, 0.4647, 0.8358], ["O", 0.6742, 0.0001, 0.9583], ["O", 0.012, 0.5312, 0.8885], ["Hf", 0.8028, 0.0216, 0.6412], ["O", 0.7228, 0.2242, 0.7903], ["O", 0.8307, 0.0397, 0.7644], ["O", 0.4991, 0.4998, 0.4998], ["Ti", 0.4272, 0.7563, 0.8888], ["O", 0.4085, 0.0097, 0.4889], ["O", 0.2223, 0.5262, 0.9548], ["O", 0.6142, 0.282, 0.5569], ["O", 0.9405, 0.3032, 0.6094], ["Ti", 0.4167, 0.8672, 0.5281], ["O", 0.2144, 0.183, 0.4829], ["O", 0.0092, 0.9963, 0.4964], ["Hf", 0.8411, 0.6061, 0.5351], ["O", 0.3133, 0.169, 0.78], ["O", 0.2682, 0.7878, 0.9093], ["O", 0.3739, 0.4655, 0.7955], ["Ti", 0.3682, 0.4286, 0.5335], ["O", 0.8711, 0.8774, 0.9859], ["O", 0.517, 0.193, 0.9623], ["O", 0.48, 0.0381, 0.8904], ["O", 0.8662, 0.858, 0.4548], ["Ti", 0.0754, 0.0098, 0.6826], ["Hf", 0.2904, 0.9579, 0.619], ["Hf", 0.5536, 0.3582, 0.6964], ["O", 0.524, 0.7464, 0.7267], ["O", 0.1298, 0.6353, 0.458], ["Hf", 0.0277, 0.4866, 0.7459], ["O", 0.7152, 0.1727, 0.6163], ["O", 0.3609, 0.3635, 0.4625], ["O", 0.8898, 0.0617, 0.5797], ["Hf", 0.9931, 0.9237, 0.5539], ["O", 0.8276, 0.3637, 0.8643], ["O", 0.6729, 0.6209, 0.5717], ["Ti", 0.7279, 0.8143, 0.8396], ["O", 0.1666, 0.6435, 0.6164], ["O", 0.4133, 0.0227, 0.5699], ["O", 0.2244, 0.0574, 0.8712], ["O", 0.717, 0.944, 0.6963], ["O", 0.1587, 0.7205, 0.6957], ["O", 0.9846, 0.2907, 0.9473], ["Ti", 0.8206, 0.1923, 0.7325], ["Hf", 0.7474, 0.4022, 0.804], ["O", 0.128, 0.355, 0.774], ["O", 0.3792, 0.3747, 0.9876], ["Ti", 0.6924, 0.054, 0.8048], ["Hf", 0.6072, 0.4483, 0.5899], ["Hf", 0.1393, 0.6505, 0.9192], ["O", 0.3514, 0.9888, 0.9694], ["O", 0.9772, 0.5454, 0.6827], ["Hf", 0.3366, 0.6668, 0.7022], ["O", 0.7408, 0.6604, 0.4836], ["O", 0.3998, 0.5948, 0.8808], ["Hf", 0.534, 0.1569, 0.5998], ["O", 0.2312, 0.5041, 0.7224], ["O", 0.0738, 0.7576, 0.8675], ["O", 0.9556, 0.514, 0.4958], ["O", 0.0717, 0.6458, 0.7799], ["O", 0.7905, 0.7088, 0.7211], ["O", 0.1216, 0.9135, 0.8083], ["O", 0.5202, 0.042, 0.8077], ["Ti", 0.1953, 0.8978, 0.86], ["O", 0.8917, 0.5137, 0.7941], ["O", 0.7451, 0.9787, 0.8535], ["O", 0.3919, 0.287, 0.7148], ["Ti", 0.213, 0.674, 0.5617], ["Hf", 0.8841, 0.4571, 0.6328], ["O", 0.6164, 0.1192, 0.4645], ["Hf", 0.6431, 0.6205, 0.7004], ["Ti", 0.8194, 0.8612, 0.7423], ["O", 0.7002, 0.4748, 0.6519], ["Hf", 0.6927, 0.7963, 0.5873], ["O", 0.6213, 0.7394, 0.6477], ["O", 0.2349, 0.5224, 0.5326], ["O", 0.8031, 0.4745, 0.9534], ["Ti", 0.4461, 0.453, 0.8489], ["O", 0.407, 0.2964, 0.8631], ["O", 0.4714, 0.5338, 0.688], ["Hf", 0.8154, 0.2402, 0.5639], ["O", 0.5697, 0.834, 0.5382], ["O", 0.9264, 0.6111, 0.6016], ["O", 0.667, 0.8827, 0.7803], ["O", 0.4342, 0.496, 0.581], ["Hf", 0.9513, 0.6531, 0.8363], ["O", 0.6311, 0.623, 0.9828], ["O", 0.6811, 0.2192, 0.703], ["O", 0.0356, 0.7178, 0.9624], ["Hf", 0.1295, 0.8099, 0.7561], ["O", 0.7935, 0.4333, 0.5672], ["O", 0.8681, 0.8502, 0.6277], ["O", 0.5191, 0.3143, 0.6337]]}, "definitions": "The barrier for holes is the channel's valence edge less the insulator's, and that for electrons is the insulator's conduction edge less the channel's. By our own rule, the glass's valence edge passes over one filled level for every 20 anions, which in oxides usually puts it 0.2 to 0.7 eV under the highest, and with nitrogen can put it further. Its conduction edge passes over up to as many empty levels that are spread over fewer than ten atoms.", "run_times": ["r²SCAN and HSE06 on the channel's crystal in our DFT code (8 atoms): 26 s on 16 vCPUs (Intel Xeon).", "melt, quench and vibrations of the glass with PET-MAD, 6 runs (105 atoms): 1,919 to 3,175 s each on 4 vCPUs (AMD EPYC).", "r²SCAN relaxation of the glass in our DFT code, 6 runs (105 atoms): 136 to 359 s each on 16 vCPUs (AMD EPYC).", "levels of the glass in our DFT code, once with HSE06 and twice with dielectric-dependent PBE0, 6 runs (105 atoms): 445 to 846 s each on 16 vCPUs (AMD EPYC, Intel Xeon).", "melt and quench of the insulator on the channel with PET-MAD, 10 runs (215 atoms): 458 to 1,498 s each on 16 vCPUs (AMD EPYC, Intel Xeon).", "r²SCAN relaxation of the stack in our DFT code, 10 runs (215 atoms): 150 to 654 s each on 16 vCPUs (AMD EPYC, Intel Xeon)."]}